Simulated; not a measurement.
{"formula": "HfNb2Te6", "space_group": "C2/m", "property": "magnetic ground state among collinear orders", "method": {"name": "r²SCAN+rVV10", "program": "dft", "known_error": "On metals with no moment on V to Ni or in an f shell in our tests, it told rightly whether a magnet has a net moment or is an antiferromagnet in 4 of 7, gave moments to 7 of 18 that have no magnetic order, and made weak magnets' moments several times too large. Its competing phases and elements may have used any of our builds. Put on one zero, their energies agreed within 0.13 meV per atom in nine of ten, but about one magnetic run in fifty ended in another state."}, "notes": ["The moments are spins alone, and a site's is that within a sphere whose radius is about 0.4 of its atom's shortest bond.", "The values with spin–orbit coupling rest on a further run, with no atom moved and the spins started along c. All the others leave it out."], "caution": "Some of these results are doubtful; see the notes after them.", "structure": {"cell": {"a": 14.94, "b": 3.739, "c": 9.509, "beta": 108.57}, "sites": [["Hf", "2a", 0, 0, 0], ["Nb", "4i", 0.3527, 0, 0.6979], ["Te", "4i", 0.0115, 0, 0.3104], ["Te", "4i", 0.2989, 0, 0.3753], ["Te", "4i", 0.3515, 0, 0.9833]], "relaxed_in": "r²SCAN+rVV10", "starting_structure": "a calculated one from the Alexandria database"}, "values": {"magnetic_order": "antiferromagnetic", "kind_of_order_is_decided_in_this_method": true, "net_moment_μB_per_formula_unit": 0.0, "site_moments_μB": {"Nb": [0.45, -0.45]}, "with_spin_orbit": {"sizes_of_spin_moments_μB": {"Nb": 0.44}}, "without_it_on_the_same_k_points": {"sizes_of_spin_moments_μB": {"Nb": 0.44}}, "list_of_orders": [{"order": "the ground state's order (spins opposed in all of the Nb–Nb pairs at 3.71 Å and all at 6.62 Å)", "energy_meV_per_magnetic_atom": -13.8}, {"order": "spins opposed in all of the Nb–Nb pairs at 3.71 Å and none at 6.62 Å", "energy_meV_per_magnetic_atom": -10.9}, {"order": "parallel spins (0.1 μB on Nb)", "energy_meV_per_magnetic_atom": -1.5}, {"order": "no moments", "energy_meV_per_magnetic_atom": 0}]}, "ground_state": {"method": "r²SCAN+rVV10", "program": "dft", "energy_above_hull_meV_per_atom": 67}, "notes_on_the_results": {"notes": ["By their coarse meshes of k-points, the list's energies can be several meV off.", "Started from a learned potential's guess instead, DFT relaxes the crystal into another form, with space group C2/m and 28.16 Å³ per atom, which is 31 meV per atom lower, and which the energy above the hull doesn't count. That form is antiferromagnetic, with moments of up to 0.27 μB within atomic spheres.", "Spins are opposed in all of the Nb–Nb pairs at 3.74 Å and in half at 4.44 Å. The spins form (110) layers 1.1 to 2.6 Å apart, two up and two down. Only some starts reach its moments, and DFT often gives such a metal moments that the real one lacks, so this one's may not be real.", "This is the lowest state found from 16 collinear starts. The list's distances and energies, per Nb, are from rougher runs with fewer k-points, on the structure relaxed from parallel spins. With the two compared states relaxed and with the full k-points, this state lies 16.8 meV per Nb below the state without moments."]}}